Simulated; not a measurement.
{"material": "amorphous SiO₂/largely crystalline HfO₂ with an oxide layer of 50% Dy and 50% La", "family": "dipole layers between amorphous silica and largely crystalline hafnia", "design": {"dopant": "La", "codopant": "Dy", "share": 50}, "added_cations_1e14_per_cm2": {"Dy": 3.63, "La": 3.63}, "method": "Learned potentials made this structure. NEP89 quenched the two films, and PET-MAD relaxed them, and then, with every mass set to 25 u, melted the middle of the stack at 5000 K, held it at 3200 K for 4.5 ps, cooled it to 1400 K in 9 ps and then to 100 K, and relaxed it. r²SCAN in our DFT code at 500 eV (PAW, Γ point, dipole correction) then relaxed it for up to 12 steps, towards 0.12 eV/Å. Atoms tagged 0 stayed where the potentials put them, and those tagged 2 moved as one body. The undoped stacks' and crystalline oxides' values were calculated beforehand in our DFT code, with the same PAW files. A threshold shift is the vacuum step of a blank, which is the same stack with a layer of HfO₂, less this stack's. The learned potential is poor for open 4f shells, so it melted Y in place of Dy, and only the DFT relaxation tells the two apart. There Dy is trivalent, with its 4f electrons held in the core, so their levels are left out of the gap.", "check_against_measurements": "This method missed its check: for six elements, differences between mean shifts were 0.32 V off, where 0.25 was allowed and predicting no change gives 0.44. That supports a large change's direction, and not its size. The other quantities are unchecked. Measured with Dy alone, in other stacks: about −0.25 V from a 1 nm cap, of which an unknown share reached the interface (Van Elshocht et al., Journal of Vacuum Science and Technology B 27, 209, 2009).", "limits": "There is no silicon channel, gate metal or fixed charge, and the layer was put at the interface by hand. The potentials have no explicit long-range electrostatics. PET-MAD's energies favour large dipoles more than r²SCAN's do, so it probably exaggerates differences between layers. The slab's free faces can set its gap. The melt's height is fixed by an assumed volume for each oxide, which the added thickness mostly repeats.", "note": "This is one small glass. Its step scatters from glass to glass by 0.6 to 1.2 V, depending on the layer, so only the mean of many is a prediction. A state's shares are as our DFT code divides it among the atoms, and another division would give other shares.", "caution": "Some of these results are doubtful; see the notes after them.", "zero_of_the_shifts": "The blank only adds HfO₂ to HfO₂, which should shift nothing, yet its vacuum step lies 0.26 ± 0.05 V from that of the stack with no layer, for an unknown cause. So the zero of these shifts is unsure by about that much, and those from the blank were mostly more negative than the measured ones.", "threshold_shift_of_all_cells_V": {"mean": -0.479, "standard_error": 0.073, "cells": 128, "mean_from_the_stack_with_no_layer": -0.215}, "r2SCAN": {"vacuum_step_hafnia_less_silica_eV": -1.895, "slab_gap_eV": 3.392, "highest_filled_state_shares": {"O": 0.95, "Si": 0.03, "Hf": 0.0, "Dy": 0.0, "La": 0.02}, "lowest_empty_state_shares": {"O": 0.37, "Si": 0.0, "Hf": 0.62, "Dy": 0.0, "La": 0.01}, "threshold_shift_V": 0.255, "largest_force_left_eV_per_angstrom": 1.239, "dopants": {"Dy": {"effective_coordination_number": 5.07, "oxygen_bond_angstrom": 2.246, "share_of_its_oxygens_on_Si": 0.24, "share_of_its_oxygens_on_Hf": 0.76}, "La": {"effective_coordination_number": 4.71, "oxygen_bond_angstrom": 2.385, "share_of_its_oxygens_on_Si": 0.44, "share_of_its_oxygens_on_Hf": 0.61}}, "Si_O_Si_bridges": 40, "oxygens_on_one_Si": 16, "O_O_bonds": 0}, "HSE06_on_that_structure": {"vacuum_step_hafnia_less_silica_eV": -2.008, "slab_gap_eV": 4.497}, "structure_from_the_learned_potentials": {"cell_angstrom": [10.5, 10.5, 29.0], "elements": "O O Si O Si O Si O O O O Si O Si O O Si O O O O O O Si O O O O Si O O O Si Si Si O O Si O O Si O Si O O Si Si O O Si O Si Si O Si Si O O O O O O O O O O O Si O O Si Si O O Hf Hf O O O Hf Hf O O O O Hf Hf O Hf O Hf Hf O O O O O O O Hf Hf O O O O O O O O O Hf Hf O O O Hf Hf O O Hf O Hf O O O O Hf O Hf Hf O Hf Hf O O O O O Hf O Hf O O O Dy O O O O La Dy Dy O O O La La O O O O Dy O La", "tags": "00001100111011010101000000110000100001011011001110101111010001100100101011122122111212212221211121221111211112211212122221222111222112221212122111111111111111111111", "positions_angstrom": [[2.664, 7.051, 7.231], [5.564, 3.476, 7.702], [6.219, 0.589, 6.732], [2.446, 10.055, 8.642], [2.71, 3.43, 13.078], [6.396, 9.42, 9.673], [6.163, 3.412, 6.201], [1.375, 8.033, 5.198], [4.578, 7.211, 14.527], [6.74, 6.843, 9.834], [10.175, 7.46, 11.942], [8.824, 4.387, 7.02], [2.174, 7.752, 12.86], [5.259, 3.787, 11.572], [7.292, 1.156, 7.844], [9.363, 3.198, 11.42], [5.41, 6.345, 5.708], [4.214, 7.366, 9.419], [6.736, 7.254, 5.399], [7.976, 1.16, 10.314], [0.376, 8.959, 7.449], [8.032, 5.595, 7.699], [9.531, 3.603, 8.26], [0.558, 3.048, 8.282], [3.46, 4.846, 8.28], [6.916, 9.828, 5.997], [0.542, 5.287, 10.828], [5.139, 5.309, 12.067], [0.179, 8.973, 5.851], [4.008, 6.889, 5.014], [3.392, 2.081, 8.302], [5.607, 4.732, 5.384], [0.369, 3.687, 11.07], [7.649, 8.38, 6.19], [3.836, 6.4, 8.158], [9.908, 4.815, 5.879], [5.872, 1.86, 5.735], [8.106, 2.15, 11.609], [5.21, 6.528, 7.307], [1.241, 7.768, 9.76], [7.573, 1.924, 16.029], [7.77, 8.082, 7.8], [5.614, 8.009, 10.077], [9.336, 6.808, 9.536], [9.162, 8.438, 5.552], [3.307, 0.58, 7.68], [7.949, 6.81, 8.749], [7.289, 2.122, 17.662], [8.492, 0.54, 15.823], [0.934, 4.253, 5.773], [1.36, 3.144, 12.225], [4.21, 3.451, 8.566], [6.74, 0.604, 9.403], [5.395, 1.134, 10.085], [1.028, 9.254, 8.917], [5.436, 8.55, 15.185], [0.987, 2.714, 5.152], [4.651, 3.679, 10.101], [1.383, 4.032, 7.303], [1.86, 5.415, 5.14], [4.829, 0.07, 7.428], [1.025, 2.95, 9.79], [0.339, 10.098, 10.081], [2.594, 0.757, 6.225], [7.766, 3.491, 6.22], [8.262, 1.153, 12.861], [0.278, 0.039, 5.344], [2.464, 6.873, 5.611], [5.03, 8.197, 11.605], [0.528, 1.597, 7.533], [0.097, 6.834, 10.513], [1.073, 1.298, 6.004], [1.908, 1.966, 19.326], [7.76, 10.078, 19.425], [8.862, 5.376, 19.845], [2.496, 8.753, 23.565], [1.026, 8.756, 22.172], [2.326, 2.765, 14.5], [8.996, 8.764, 21.965], [2.498, 1.751, 23.565], [4.04, 8.756, 19.979], [4.99, 0.036, 20.376], [7.441, 3.914, 19.626], [1.35, 0.004, 23.986], [10.295, 10.454, 20.265], [2.497, 5.249, 23.563], [10.414, 3.502, 22.45], [4.695, 3.496, 20.244], [7.751, 5.255, 23.549], [3.795, 7.002, 23.935], [5.16, 7.004, 22.46], [3.792, 1.607, 19.788], [3.794, 0.002, 23.94], [2.022, 4.832, 19.142], [0.14, 9.611, 13.752], [3.116, 0.226, 12.602], [8.997, 1.754, 21.967], [0.54, 6.118, 15.209], [1.029, 5.252, 22.166], [5.158, 0.003, 22.462], [3.693, 5.483, 19.935], [4.572, 2.131, 18.035], [2.876, 10.123, 19.042], [0.049, 8.795, 18.207], [3.743, 8.757, 21.979], [6.265, 7.568, 16.229], [5.074, 7.058, 20.38], [4.825, 5.343, 18.349], [1.149, 3.6, 16.632], [6.272, 8.755, 22.166], [5.161, 3.502, 22.459], [0.679, 3.428, 18.602], [10.118, 1.703, 18.077], [6.274, 1.752, 22.173], [9.97, 5.18, 18.129], [10.416, 7.004, 22.448], [0.988, 0.15, 18.439], [9.047, 7.007, 23.918], [6.604, 0.001, 23.984], [7.749, 8.755, 23.551], [9.0, 5.256, 21.964], [2.154, 4.853, 15.498], [1.35, 3.504, 23.986], [9.046, 0.006, 23.928], [3.746, 1.75, 21.979], [4.453, 9.569, 15.905], [9.078, 8.729, 19.72], [2.679, 7.324, 19.622], [7.752, 1.752, 23.555], [10.412, 0.006, 22.452], [3.794, 3.499, 23.935], [0.22, 7.571, 13.854], [6.025, 3.616, 18.283], [6.274, 5.255, 22.165], [6.605, 3.507, 23.98], [1.353, 7.001, 23.981], [6.606, 4.839, 16.733], [9.045, 3.505, 23.92], [4.853, 5.965, 16.442], [3.746, 5.25, 21.979], [3.94, 6.804, 12.711], [1.028, 1.755, 22.17], [6.606, 7.005, 23.979], [6.134, 1.746, 15.3], [8.362, 9.827, 14.096], [6.701, 3.04, 11.782], [4.159, 2.913, 12.504], [4.122, 4.354, 15.655], [10.058, 3.583, 20.285], [0.076, 1.796, 15.39], [1.112, 6.806, 18.274], [1.419, 9.705, 11.93], [8.648, 3.074, 15.579], [2.726, 5.057, 13.375], [6.248, 9.271, 13.988], [8.411, 6.205, 16.421], [3.932, 1.314, 15.897], [1.617, 0.553, 16.594], [2.799, 6.346, 16.742], [8.138, 7.008, 18.848], [10.256, 6.922, 20.347], [8.507, 1.57, 19.626], [8.897, 7.71, 14.666], [5.18, 0.365, 12.245]]}, "structure_after_r2SCAN": {"cell_angstrom": [10.5, 10.5, 29.0], "elements": "O O Si O Si O Si O O O O Si O Si O O Si O O O O O O Si O O O O Si O O O Si Si Si O O Si O O Si O Si O O Si Si O O Si O Si Si O Si Si O O O O O O O O O O O Si O O Si Si O O Hf Hf O O O Hf Hf O O O O Hf Hf O Hf O Hf Hf O O O O O O O Hf Hf O O O O O O O O O Hf Hf O O O Hf Hf O O Hf O Hf O O O O Hf O Hf Hf O Hf Hf O O O O O Hf O Hf O O O Dy O O O O La Dy Dy O O O La La O O O O Dy O La", "tags": "00001100111011010101000000110000100001011011001110101111010001100100101011122122111212212221211121221111211112211212122221222111222112221212122111111111111111111111", "positions_angstrom": [[2.664, 7.051, 7.231], [5.564, 3.476, 7.702], [6.219, 0.589, 6.732], [2.446, 10.055, 8.642], [2.965, 3.715, 13.091], [6.512, 9.502, 9.564], [6.163, 3.412, 6.201], [1.375, 8.033, 5.198], [4.871, 7.607, 14.39], [6.77, 6.909, 9.826], [10.246, 7.425, 11.95], [8.824, 4.387, 7.02], [2.368, 8.026, 12.721], [5.412, 4.001, 11.484], [7.292, 1.156, 7.844], [9.57, 3.241, 11.52], [5.41, 6.345, 5.708], [4.262, 7.421, 9.391], [6.736, 7.254, 5.399], [8.119, 1.315, 10.253], [0.376, 8.959, 7.449], [8.032, 5.595, 7.699], [9.531, 3.603, 8.26], [0.558, 3.048, 8.282], [3.46, 4.846, 8.28], [6.916, 9.828, 5.997], [0.67, 5.336, 10.739], [5.275, 5.562, 11.869], [0.179, 8.973, 5.851], [4.008, 6.889, 5.014], [3.392, 2.081, 8.302], [5.607, 4.732, 5.384], [0.547, 3.757, 11.084], [7.649, 8.38, 6.19], [3.836, 6.4, 8.158], [9.908, 4.815, 5.879], [5.872, 1.86, 5.735], [8.202, 2.305, 11.554], [5.21, 6.528, 7.307], [1.257, 7.81, 9.732], [8.177, 2.523, 16.188], [7.77, 8.082, 7.8], [5.684, 8.127, 9.989], [9.363, 6.809, 9.535], [9.162, 8.438, 5.552], [3.307, 0.58, 7.68], [7.976, 6.817, 8.747], [8.022, 2.805, 17.816], [9.041, 1.142, 15.848], [0.934, 4.253, 5.773], [1.623, 3.387, 12.243], [4.21, 3.451, 8.566], [6.853, 0.674, 9.416], [5.545, 1.214, 10.156], [1.014, 9.275, 8.902], [5.623, 9.043, 14.974], [0.987, 2.714, 5.152], [4.646, 3.697, 10.107], [1.383, 4.032, 7.303], [1.86, 5.415, 5.14], [4.829, 0.07, 7.428], [1.066, 2.936, 9.789], [0.308, 10.14, 10.028], [2.594, 0.757, 6.225], [7.766, 3.491, 6.22], [8.153, 1.33, 12.835], [0.278, 0.039, 5.344], [2.464, 6.873, 5.611], [5.142, 8.43, 11.509], [0.528, 1.597, 7.533], [0.143, 6.862, 10.486], [1.073, 1.298, 6.004], [2.649, 2.704, 19.53], [8.523, 10.844, 19.658], [9.542, 6.11, 20.06], [3.27, 9.465, 23.755], [1.8, 9.468, 22.362], [2.688, 3.146, 14.587], [9.771, 9.476, 22.155], [3.272, 2.463, 23.755], [4.863, 9.461, 20.168], [5.781, 0.747, 20.563], [8.166, 4.618, 19.744], [2.125, 0.716, 24.176], [11.054, 11.205, 20.518], [3.271, 5.961, 23.753], [11.188, 4.214, 22.64], [5.454, 4.202, 20.416], [8.525, 5.966, 23.739], [4.569, 7.714, 24.125], [5.934, 7.715, 22.65], [4.533, 2.297, 19.982], [4.568, 0.714, 24.13], [2.681, 5.575, 19.39], [0.343, 9.868, 13.581], [3.215, 0.617, 12.331], [9.771, 2.465, 22.157], [0.884, 6.292, 14.985], [1.803, 5.964, 22.356], [5.932, 0.715, 22.652], [4.411, 6.194, 20.104], [5.29, 2.772, 18.213], [3.611, 10.845, 19.376], [0.762, 9.522, 18.475], [4.517, 9.469, 22.169], [6.159, 8.372, 16.405], [5.813, 7.724, 20.58], [5.363, 5.925, 18.428], [1.696, 4.175, 16.79], [7.046, 9.466, 22.356], [5.935, 4.214, 22.649], [1.405, 4.135, 18.815], [10.837, 2.356, 18.291], [7.049, 2.463, 22.363], [10.607, 5.897, 18.286], [11.19, 7.715, 22.638], [1.728, 0.834, 18.769], [9.822, 7.718, 24.108], [7.378, 0.713, 24.174], [8.524, 9.466, 23.741], [9.774, 5.967, 22.154], [2.641, 5.329, 15.529], [2.124, 4.215, 24.176], [9.82, 0.718, 24.118], [4.521, 2.462, 22.169], [4.628, 10.338, 15.083], [9.77, 9.435, 19.962], [3.53, 8.056, 19.608], [8.526, 2.464, 23.745], [11.186, 0.718, 22.642], [4.569, 4.211, 24.125], [0.472, 7.822, 13.714], [6.698, 4.279, 18.446], [7.049, 5.966, 22.355], [7.379, 4.219, 24.17], [2.127, 7.712, 24.171], [7.127, 5.443, 16.804], [9.819, 4.217, 24.11], [5.318, 6.499, 16.507], [4.52, 5.961, 22.169], [4.14, 7.043, 12.642], [1.802, 2.466, 22.36], [7.38, 7.717, 24.169], [6.721, 2.422, 15.528], [8.716, 10.197, 14.204], [6.904, 3.347, 11.604], [4.446, 3.192, 12.614], [4.597, 4.84, 15.68], [10.79, 4.264, 20.475], [0.734, 2.194, 15.732], [1.774, 7.517, 18.499], [1.615, 9.965, 11.769], [9.24, 3.697, 15.693], [3.017, 5.34, 13.363], [6.744, 9.44, 13.872], [9.289, 6.022, 16.159], [4.548, 2.063, 15.97], [2.358, 1.162, 16.889], [3.215, 6.854, 16.739], [8.696, 7.769, 19.5], [11.075, 7.608, 20.523], [9.25, 2.323, 19.853], [9.31, 7.982, 14.828], [5.334, 0.484, 12.326]]}, "notes_on_the_results": {"known_limit": "Where our DFT code holds a lanthanide's 4f shell in the core, it uses pslibrary's PAW files with an added f projector. That projector was set by agreement with VASP, so a repeat in VASP isn't wholly independent. "}, "run_times": ["melt and quench of 2 cells with the learned potential PET-MAD, 64 runs (164 atoms): 2,774 to 5,912 s each on 4 vCPUs (AMD EPYC, Intel Xeon).", "r²SCAN relaxation in our DFT code, 128 runs (164 atoms): 111 to 2,070 s each on 16 vCPUs (AMD EPYC, Intel Xeon).", "HSE06 single point in our DFT code, 4 runs (164 atoms): 469 to 1,177 s each on 16 vCPUs (AMD EPYC, Intel Xeon)."]}